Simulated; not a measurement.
{"material": "amorphous SiO₂/largely crystalline HfO₂ with an oxide layer of 75% Nb and 25% Sn", "family": "dipole layers between amorphous silica and largely crystalline hafnia", "design": {"dopant": "Nb", "codopant": "Sn", "share": 25}, "added_cations_1e14_per_cm2": {"Nb": 5.44, "Sn": 1.81}, "method": "Learned potentials made this structure. NEP89 quenched the two films, and PET-MAD relaxed them, and then, with every mass set to 25 u, melted the middle of the stack at 5000 K, held it at 3200 K for 4.5 ps, cooled it to 1400 K in 9 ps and then to 100 K, and relaxed it. r²SCAN at 500 eV (PAW, Γ point, dipole correction) then relaxed it for up to 12 steps, towards 0.12 eV/Å. Atoms tagged 0 stayed where the potentials put them, and those tagged 2 moved as one body. The undoped stacks' and crystalline oxides' values were calculated beforehand in the DFT code, with the same PAW files. A threshold shift is the vacuum step of a blank, which is the same stack with a layer of HfO₂, less this stack's.", "check_against_measurements": "This method missed its check: for six elements, differences between mean shifts were 0.32 V off, where 0.25 was allowed and predicting no change gives 0.44. That supports a large change's direction, and not its size. The other quantities are unchecked. No measured shift was compared for Nb. No measured shift was compared for Sn.", "limits": "There is no silicon channel, gate metal or fixed charge, and the layer was put at the interface by hand. The potentials have no explicit long-range electrostatics. PET-MAD's energies favour large dipoles more than r²SCAN's do, so it probably exaggerates differences between layers. The slab's free faces can set its gap. The melt's height is fixed by an assumed volume for each oxide, which the added thickness mostly repeats.", "note": "This is one small glass. Its step scatters from glass to glass by 0.6 to 1.2 V, depending on the layer, so only the mean of many is a prediction. A state's shares are as the DFT code divides it among the atoms, and another division would give other shares.", "zero_of_the_shifts": "The blank only adds HfO₂ to HfO₂, which should shift nothing, yet its vacuum step lies 0.26 ± 0.05 V from that of the stack with no layer, for an unknown cause. So the zero of these shifts is unsure by about that much, and those from the blank were mostly more negative than the measured ones. This layer's mean shift is negative from the blank and positive from the stack with no layer, so the calculation doesn't show which way it moves a threshold.", "threshold_shift_of_all_cells_V": {"mean": -0.261, "standard_error": 0.077, "cells": 123, "mean_from_the_stack_with_no_layer": 0.012}, "r2SCAN": {"vacuum_step_hafnia_less_silica_eV": -0.47, "slab_gap_eV": 3.626, "highest_filled_state_shares": {"O": 0.96, "Si": 0.0, "Hf": 0.03, "Sn": 0.0, "Nb": 0.01}, "lowest_empty_state_shares": {"O": 0.32, "Si": 0.01, "Hf": 0.04, "Sn": 0.04, "Nb": 0.58}, "threshold_shift_V": -0.918, "largest_force_left_eV_per_angstrom": 0.111, "dopants": {"Nb": {"effective_coordination_number": 4.55, "oxygen_bond_angstrom": 1.913, "share_of_its_oxygens_on_Si": 0.26, "share_of_its_oxygens_on_Hf": 0.7}, "Sn": {"effective_coordination_number": 5.76, "oxygen_bond_angstrom": 2.068, "share_of_its_oxygens_on_Si": 0.08, "share_of_its_oxygens_on_Hf": 0.67}}, "Si_O_Si_bridges": 43, "oxygens_on_one_Si": 10, "O_O_bonds": 0}, "structure_from_the_learned_potentials": {"cell_angstrom": [10.5, 10.5, 30.0], "elements": "O O O Si O O Si Si O O O O O O Si O O Si Si O O O Si O O Si Si Si Si O O O Si Si O O O O O O O O O Si O Si O O O O O O Si Si Si O Si O Si O Si O O Si O Si Si O O O O O O O Hf O O O Hf O O O Hf O O O O Hf Hf Hf O Hf Hf Hf O Hf Hf O Hf O Hf Hf O O O Hf Hf O O O O O Hf O O O Hf O O O Hf Hf O Hf O Hf Hf O O O O O O O O O Hf O O O O O O O O O O Sn O O Sn O O Nb O O Nb O O O O O O O O Nb Nb O Nb O Nb", "tags": "001010111011001110000110000011110101011110001100110011000111111100001100212122211211121222112121112111212212211112122212222121111112221122221212111111111111111111111111111", "positions_angstrom": [[1.993, 1.491, 9.083], [4.124, 2.274, 7.686], [1.606, 6.754, 14.984], [9.264, 4.665, 6.162], [7.755, 1.241, 10.125], [5.684, 2.677, 5.655], [4.603, 9.932, 9.75], [4.056, 2.231, 11.169], [9.673, 1.522, 11.75], [8.797, 4.752, 7.716], [8.58, 9.67, 10.8], [0.628, 5.894, 10.122], [2.145, 7.383, 8.146], [10.11, 0.345, 8.838], [7.226, 5.931, 10.521], [10.319, 8.662, 14.331], [3.439, 3.305, 10.083], [0.971, 0.713, 8.076], [4.201, 2.12, 6.08], [4.209, 0.537, 5.718], [8.827, 8.846, 6.172], [4.041, 5.014, 13.84], [8.613, 0.165, 9.294], [0.707, 1.694, 6.793], [6.186, 9.282, 6.151], [2.077, 8.446, 6.914], [9.853, 7.606, 6.481], [4.667, 9.713, 6.539], [6.4, 6.897, 13.08], [7.349, 8.104, 12.422], [6.102, 6.052, 11.668], [6.812, 4.795, 9.442], [0.854, 7.152, 9.111], [9.303, 3.107, 11.379], [7.365, 2.613, 7.786], [0.008, 4.054, 11.848], [4.688, 10.034, 8.128], [6.011, 9.528, 10.471], [0.025, 6.458, 12.881], [1.02, 8.345, 10.266], [5.544, 2.771, 11.484], [10.065, 7.369, 8.108], [2.804, 2.816, 5.507], [7.881, 3.848, 8.703], [3.548, 8.826, 10.23], [6.605, 2.527, 12.656], [1.689, 9.894, 7.518], [1.978, 3.761, 7.784], [8.711, 5.764, 11.131], [7.339, 7.413, 9.811], [3.549, 8.567, 6.238], [7.71, 10.076, 8.175], [2.302, 8.621, 11.268], [10.282, 5.638, 11.513], [2.926, 2.761, 8.653], [8.186, 3.61, 5.489], [1.425, 3.113, 6.399], [4.271, 0.873, 10.324], [8.285, 0.714, 11.6], [7.149, 0.919, 12.682], [7.215, 8.59, 10.897], [8.78, 0.789, 15.718], [7.944, 3.356, 12.24], [0.039, 7.08, 14.412], [9.304, 6.249, 5.745], [7.235, 2.443, 6.163], [7.643, 9.903, 6.564], [7.726, 0.898, 5.873], [9.001, 3.35, 9.799], [3.219, 1.926, 12.504], [0.268, 4.088, 5.828], [0.856, 7.983, 5.93], [8.202, 4.945, 24.459], [6.917, 8.745, 20.174], [1.658, 3.192, 24.083], [1.647, 1.277, 20.175], [8.2, 1.446, 24.454], [0.186, 10.193, 22.697], [9.573, 8.442, 22.984], [4.061, 1.607, 20.9], [7.171, 0.674, 18.371], [0.184, 3.194, 22.696], [5.232, 8.282, 19.07], [6.375, 8.272, 17.408], [6.644, 3.526, 19.249], [2.909, 10.2, 22.5], [3.998, 8.252, 20.84], [1.659, 10.193, 24.085], [1.659, 6.692, 24.078], [6.909, 6.693, 24.086], [9.802, 10.276, 19.024], [2.692, 3.335, 20.368], [4.325, 8.445, 22.981], [2.922, 10.146, 20.456], [2.953, 8.445, 24.451], [8.165, 10.321, 20.322], [10.435, 8.267, 18.72], [3.556, 9.754, 14.665], [6.905, 3.192, 24.083], [1.483, 4.866, 20.497], [8.273, 3.126, 20.349], [5.883, 4.428, 15.268], [0.51, 1.444, 24.511], [9.088, 8.764, 16.964], [2.953, 4.942, 24.449], [9.572, 1.443, 22.984], [2.53, 7.412, 17.039], [5.762, 8.447, 24.511], [5.435, 3.192, 22.693], [4.037, 6.975, 15.676], [7.065, 8.013, 15.098], [1.864, 2.864, 18.263], [5.459, 1.671, 19.383], [2.911, 6.695, 22.495], [9.426, 6.465, 15.448], [5.437, 6.695, 22.697], [4.32, 1.442, 22.983], [0.512, 4.946, 24.509], [5.995, 2.873, 14.052], [8.16, 10.193, 22.5], [6.908, 10.193, 24.083], [9.571, 4.944, 22.984], [8.203, 8.443, 24.457], [8.031, 6.826, 20.368], [0.512, 8.44, 24.51], [2.59, 6.515, 20.322], [5.198, 8.803, 15.71], [6.937, 1.422, 20.745], [3.98, 5.0, 20.875], [9.483, 2.852, 18.713], [1.348, 6.724, 18.541], [8.159, 6.693, 22.501], [0.187, 6.692, 22.689], [5.76, 4.943, 24.508], [6.664, 5.643, 16.893], [1.598, 8.731, 19.997], [4.324, 4.943, 22.979], [5.759, 1.442, 24.51], [2.906, 3.189, 22.496], [2.951, 1.445, 24.459], [4.315, 4.281, 16.623], [8.157, 3.197, 22.499], [6.215, 6.4, 19.656], [5.439, 10.194, 22.69], [8.892, 4.989, 20.82], [1.086, 8.787, 17.008], [6.871, 2.992, 16.4], [10.353, 10.01, 15.821], [4.19, 3.386, 18.97], [9.39, 8.387, 20.768], [5.413, 4.988, 18.491], [2.613, 7.294, 12.201], [2.927, 2.024, 15.314], [0.248, 1.511, 18.802], [3.898, 8.824, 17.389], [8.875, 6.896, 18.553], [3.356, 6.638, 13.869], [6.017, 0.116, 15.566], [0.635, 0.903, 17.123], [0.892, 0.574, 14.408], [2.168, 9.899, 12.228], [6.831, 5.713, 14.076], [5.026, 7.685, 13.518], [4.652, 10.233, 19.415], [3.895, 6.517, 18.596], [7.962, 7.254, 16.522], [2.584, 0.559, 13.794], [4.617, 1.446, 17.44], [3.312, 2.645, 16.99], [9.476, 1.481, 20.871], [7.179, 1.172, 16.522]]}, "structure_after_r2SCAN": {"cell_angstrom": [10.5, 10.5, 30.0], "elements": "O O O Si O O Si Si O O O O O O Si O O Si Si O O O Si O O Si Si Si Si O O O Si Si O O O O O O O O O Si O Si O O O O O O Si Si Si O Si O Si O Si O O Si O Si Si O O O O O O O Hf O O O Hf O O O Hf O O O O Hf Hf Hf O Hf Hf Hf O Hf Hf O Hf O Hf Hf O O O Hf Hf O O O O O Hf O O O Hf O O O Hf Hf O Hf O Hf Hf O O O O O O O O O Hf O O O O O O O O O O Sn O O Sn O O Nb O O Nb O O O O O O O O Nb Nb O Nb O Nb", "tags": "001010111011001110000110000011110101011110001100110011000111111100001100212122211211121222112121112111212212211112122212222121111112221122221212111111111111111111111111111", "positions_angstrom": [[1.993, 1.491, 9.083], [4.124, 2.274, 7.686], [1.47, 6.954, 14.847], [9.264, 4.665, 6.162], [7.731, 1.262, 10.096], [5.684, 2.677, 5.655], [4.602, 9.978, 9.744], [4.085, 2.3, 11.136], [9.646, 1.535, 11.724], [8.797, 4.752, 7.716], [8.577, 9.704, 10.75], [0.656, 5.897, 10.112], [2.145, 7.383, 8.146], [10.11, 0.345, 8.838], [7.205, 5.973, 10.515], [10.166, 8.835, 14.105], [3.467, 3.356, 10.044], [0.971, 0.713, 8.076], [4.201, 2.12, 6.08], [4.209, 0.537, 5.718], [8.827, 8.846, 6.172], [3.981, 5.111, 13.634], [8.608, 0.19, 9.28], [0.707, 1.694, 6.793], [6.186, 9.282, 6.151], [2.077, 8.446, 6.914], [9.853, 7.606, 6.481], [4.667, 9.713, 6.539], [6.45, 7.113, 13.179], [7.414, 8.224, 12.376], [6.136, 6.241, 11.671], [6.811, 4.802, 9.447], [0.854, 7.152, 9.111], [9.292, 3.126, 11.388], [7.365, 2.613, 7.786], [0.002, 4.076, 11.843], [4.688, 10.034, 8.128], [5.991, 9.505, 10.439], [-0.045, 6.539, 12.788], [0.933, 8.404, 10.179], [5.54, 2.855, 11.539], [10.065, 7.369, 8.108], [2.804, 2.816, 5.507], [7.881, 3.848, 8.703], [3.474, 8.94, 10.187], [6.61, 2.536, 12.684], [1.689, 9.894, 7.518], [1.978, 3.761, 7.784], [8.704, 5.74, 11.066], [7.395, 7.431, 9.746], [3.549, 8.567, 6.238], [7.71, 10.076, 8.175], [2.193, 8.742, 11.172], [10.26, 5.648, 11.469], [2.926, 2.761, 8.653], [8.186, 3.61, 5.489], [1.425, 3.113, 6.399], [4.357, 0.944, 10.301], [8.263, 0.725, 11.567], [7.115, 0.925, 12.634], [7.224, 8.597, 10.836], [8.499, 0.979, 15.449], [7.945, 3.367, 12.267], [-0.077, 7.264, 14.259], [9.304, 6.249, 5.745], [7.235, 2.443, 6.163], [7.643, 9.903, 6.564], [7.726, 0.898, 5.873], [9.0, 3.348, 9.798], [3.164, 2.008, 12.405], [0.268, 4.088, 5.828], [0.856, 7.983, 5.93], [7.984, 5.264, 24.142], [6.736, 9.066, 19.84], [1.44, 3.511, 23.766], [1.442, 1.559, 19.861], [7.982, 1.765, 24.138], [-0.031, 10.513, 22.381], [9.355, 8.762, 22.668], [3.859, 1.905, 20.591], [6.987, 0.904, 18.045], [-0.033, 3.514, 22.379], [5.042, 8.603, 18.753], [6.237, 8.491, 17.09], [6.404, 3.861, 19.074], [2.692, 10.519, 22.183], [3.81, 8.572, 20.519], [1.441, 10.512, 23.769], [1.441, 7.011, 23.762], [6.692, 7.012, 23.77], [9.63, 10.563, 18.721], [2.471, 3.606, 20.06], [4.107, 8.764, 22.665], [2.714, 10.449, 20.146], [2.735, 8.764, 24.135], [7.981, 10.63, 19.984], [10.244, 8.555, 18.435], [3.292, 9.817, 14.451], [6.688, 3.512, 23.767], [1.301, 5.164, 20.207], [8.097, 3.453, 20.038], [5.802, 4.557, 15.164], [0.292, 1.763, 24.195], [8.879, 8.98, 16.678], [2.735, 5.262, 24.133], [9.355, 1.762, 22.667], [2.336, 7.697, 16.754], [5.544, 8.766, 24.195], [5.217, 3.511, 22.377], [3.894, 7.119, 15.495], [6.851, 8.006, 14.755], [1.678, 3.12, 17.965], [5.281, 1.957, 19.092], [2.694, 7.014, 22.179], [9.272, 6.67, 15.279], [5.219, 7.014, 22.38], [4.102, 1.762, 22.667], [0.294, 5.265, 24.192], [6.029, 2.816, 14.118], [7.943, 10.513, 22.184], [6.69, 10.512, 23.767], [9.353, 5.263, 22.668], [7.985, 8.762, 24.14], [7.819, 7.14, 20.089], [0.294, 8.76, 24.193], [2.372, 6.828, 20.026], [5.035, 8.969, 15.401], [6.769, 1.719, 20.419], [3.808, 5.306, 20.513], [9.29, 3.185, 18.399], [1.131, 7.014, 18.248], [7.942, 7.012, 22.184], [-0.031, 7.012, 22.373], [5.543, 5.262, 24.192], [6.455, 5.866, 16.761], [1.405, 9.006, 19.713], [4.106, 5.262, 22.663], [5.541, 1.762, 24.193], [2.688, 3.508, 22.18], [2.734, 1.764, 24.143], [4.096, 4.512, 16.334], [7.939, 3.516, 22.183], [5.993, 6.74, 19.423], [5.221, 10.514, 22.374], [8.705, 5.313, 20.513], [0.898, 9.103, 16.753], [6.817, 3.294, 16.379], [10.117, 10.253, 15.55], [3.973, 3.637, 18.672], [9.193, 8.679, 20.447], [5.153, 5.289, 18.358], [2.492, 7.423, 12.092], [2.744, 2.143, 15.1], [0.035, 1.825, 18.482], [3.746, 9.085, 17.085], [8.671, 7.131, 18.259], [3.296, 6.733, 13.701], [5.801, 0.258, 15.258], [0.363, 1.212, 16.798], [0.658, 0.786, 14.15], [1.965, 10.06, 12.041], [6.806, 5.721, 13.968], [4.925, 7.799, 13.338], [4.428, 10.551, 19.079], [3.681, 6.813, 18.312], [7.802, 7.401, 16.36], [2.379, 0.675, 13.609], [4.6, 1.804, 17.087], [3.151, 2.893, 16.698], [9.295, 1.797, 20.545], [6.895, 1.436, 16.21]]}, "run_times": ["melt and quench of 2 cells with the learned potential PET-MAD, 64 runs (171 atoms): 3,361 to 6,929 s each on 4 vCPUs (AMD EPYC, Intel Xeon).", "r²SCAN relaxation, 128 runs (171 atoms): 155 to 892 s each on 16 vCPUs (AMD EPYC, Intel Xeon).", "HSE06 single point, 4 runs (171 atoms): 633 to 824 s each on 16 vCPUs (AMD EPYC, Intel Xeon)."]}